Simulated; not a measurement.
{"formula": "ZrSbH", "space_group": "P-6m2", "property": "relaxed structure and formation energy", "method": {"name": "r²SCAN", "program": "dft", "known_error": "On compounds other than oxides and halides in our tests, it missed measured formation enthalpies by 0.06 eV per atom and volumes by 1.6% on average. Its competing phases and elements may have used any of our builds. Put on one zero, their energies agreed within 0.13 meV per atom in nine of ten, but about one magnetic run in fifty ended in another state."}, "notes": ["A learned potential took the relaxation's first steps, and DFT finished it. No distortion of lower symmetry was looked for, except any that an order of spins or orbitals brings, so the crystal may be unstable against one.", "The values with spin–orbit coupling rest on a further run, with no atom moved. All the others leave it out.", "The hull is built from a list of measured and predicted phases of these elements, in the same method. Most of those were relaxed by a learned potential and then loosely by DFT, which in a few left the potential's cell as it was.", "In our tests the cohesive energies of 22 transition metals missed by 0.4 eV per atom on average, and a compound carries its elements' errors in proportion.", "The formation energy leaves out zero-point energy, which matters with so much hydrogen.", "The formation energy is relative to ω-Zr (lower in r²SCAN than its usual form), rhombohedral Sb and H₂ molecules.", "Our list of phases has no other structure of this formula, so none was compared."], "caution": "Some of these results are doubtful; see the notes after them.", "values": {"formation_energy_eV_per_atom": -0.746, "energy_above_hull_meV_per_atom": 0, "cohesive_energy_eV_per_atom": 4.27, "band_gap_eV": 0.0, "states_at_fermi_level_per_eV_per_atom": 0.003, "unenhanced_sommerfeld_coefficient_mJ_per_K2_per_mol_of_atoms": 0.008, "density_g_per_cm3": 7.22, "volume_Å3_per_atom": 16.39, "magnetic_order": "none", "formation_energy_with_spin_orbit_eV_per_atom": -0.747, "band_gap_with_spin_orbit_eV": 0.0, "states_at_fermi_level_with_spin_orbit_per_eV_per_atom": 0.004, "dimensions_of_bonding": 3, "is_polar": false, "nearest_neighbours_Å": {"Zr–H": 2.18, "Sb–H": 2.95}, "neighbours": {"Zr": "3 H at 2.18 Å and 6 Sb at 2.95 Å [ZrH₃ trigonal plane]", "Sb": "6 H at 2.95 Å and 6 Zr at 2.95 Å [SbH₆ trigonal prism]", "H": "3 Zr at 2.18 Å and 6 Sb at 2.95 Å [HZr₃ trigonal plane]"}, "shortest_distances_of_other_pairs_Å": {"Zr–Zr": 3.78, "Sb–Sb": 3.78}, "lowest_mixture_of_other_formulas": [{"formula": "Zr2Sb2H", "space_group": "C2/m", "share_of_atoms": 0.833, "formation_energy_eV_per_atom": -0.771, "structure_is_from": "Alexandria"}, {"formula": "H2", "share_of_atoms": 0.167}], "energy_above_that_mixture_meV_per_atom": -103}, "structure": {"cell": {"a": 3.781, "c": 3.972}, "sites": [["Zr", "1a", 0, 0, 0], ["Sb", "1d", "1/3", "2/3", 0.5], ["H", "1e", "2/3", "1/3", 0]], "relaxed_in": "r²SCAN", "before_relaxation": {"source": "a calculated one from the Alexandria database", "space_group": "P-6m2", "cell": {"a": 3.778, "c": 3.989}, "sites": [["Zr", "1a", 0, 0, 0], ["Sb", "1d", "1/3", "2/3", 0.5], ["H", "1e", "2/3", "1/3", 0]]}}, "notes_on_the_results": {"notes": ["The states at the Fermi level are averaged over about 0.1 eV. The mesh of k-points doesn't resolve so few, so they and the Sommerfeld coefficient are only rough.", "Through its 3 H, Zr shares edges with 6 Sb, and corners with 6 Zr (Zr–H–Zr 120°) and 6 Sb. Through its 6 H, Sb shares faces with 2 Sb, edges with 6 Zr and 6 Sb, and corners with 6 Zr and 12 Sb (Sb–H–Sb 137°).", "The relaxed crystal is itself among the listed phases, one from Alexandria.", "No lower state came from starting with parallel spins.", "Any gap is under 0.05 eV, as the valence and conduction bands touch or nearly do.", "With spin–orbit coupling any gap is at most 0.01 eV.", "Its bands, in r²SCAN, touch or overlap only slightly, and that functional can close a real gap."]}, "run_times": {"relaxation_and_ground_state": ["The learned potential PET-MAD, first guess at the structure, which DFT may not use (3 atoms): 14 s on 4 vCPUs (AMD EPYC).", "r²SCAN single point, 5 runs (3 atoms): from 3 s (6×6×6 k-mesh, spin-polarised) to 9 s (10×10×10 k-mesh) on 4 vCPUs, summing to 25 s.", "r²SCAN relaxation, 2 runs (3 atoms): 3 s (448 k-points, 5 steps) and 31 s (5,100 k-points, 4 steps) on 4 vCPUs.", "r²SCAN single point with band energies, 4 runs (3 atoms, 1,210 k-points): from 3 s (bands at 6 k-points) to 22 s (bands at 1,063 k-points) on 4 vCPUs, summing to 35 s.", "r²SCAN single point with density of states (3 atoms, 15×15×15 k-mesh): 9 s on 4 vCPUs (Intel Xeon 6975P-C).", "r²SCAN+SOC single point with density of states (3 atoms, 15×15×15 k-mesh): 43 s on 4 vCPUs (Intel Xeon 6975P-C).", "r²SCAN+SOC single point with band energies (3 atoms, 15×15×15 k-mesh, bands at 10 k-points): 36 s on 4 vCPUs (Intel Xeon Platinum 8259CL).", "Together these used 13 vCPU-minutes."]}}